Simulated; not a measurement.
{"formula": "BaIn6Sn", "space_group": "P4/mmm", "property": "optical response and colour of a metal", "method": {"name": "r²SCAN", "program": "dft", "known_error": "In our tests on 21 metals, its reflectance near 633 nm missed the measured one by 4 percentage points in the median, but by 19 to 28 in copper, TiN and AuAl₂, and in an earlier test by 38 in VN."}, "notes": ["The spectrum is that of independent particles, without local fields or spin–orbit coupling. The free electrons' damping isn't calculated, but taken as 0.1 eV. The transitions between bands are smeared by 0.1 eV, and their lifetimes, which would smooth peaks and dips, are left out.", "A reflectance is a flat surface's at normal incidence, and the colour is that of its mirror reflection in daylight. They and ε are means over polarisations. The film is free-standing and has that mean ε, and the sunlight is AM1.5G. The sphere is far smaller than the wavelength, and a value for a range is a mean over photon energy.", "The lowest plasmon is taken as the first energy at which ε₁ rises through zero with an ε₂ under 2, or under 5 if that zero is sharp. The strongest peak of energy loss can lie far higher. Over 8 eV ε₁ often grazes zero, so the plasmon can be many eV wide, and another zero could have counted. Its energy hasn't been tested against measurement.", "The remaining notes are on the crystal's structure and ground state.", "r²SCAN puts grey tin, the reference for Sn, about 0.1 eV per atom too far below white tin, the metal (against the real difference in Mehl et al., arXiv:2010.07168). So a metal's formation energy can be about 0.1 eV too high for each Sn atom, as our fit to measured intermetallics also finds, with a wide scatter. That changes its energy above the hull only where elemental Sn is a competing phase."], "structure": {"cell": {"a": 5.363, "c": 8.423}, "sites": [["Ba", "1a", 0, 0, 0], ["In", "2h", 0.5, 0.5, 0.1684], ["In", "4i", 0, 0.5, 0.3206], ["Sn", "1b", 0, 0, 0.5]], "relaxed_in": "r²SCAN", "starting_structure": "a calculated one from the Alexandria database"}, "values": {"unscreened_plasma_energy_of_free_electrons_eV": 4.96, "least_unscreened_plasma_energy_over_polarisations_eV": 2.38, "polarisation_of_plasmon_and_onset": "across c", "lowest_plasmon_eV": 10.77, "interband_onset_eV": null, "reflectance_percent": {"450 nm": 70, "550 nm": 66, "633 nm": 65, "650 nm": 65}, "permittivity_at_633_nm": {"ε1": -4.0, "ε2": 28}, "interband_ε2": {"0.5 eV": 67, "0.75 eV": 32, "1 eV": 29, "1.25 eV": 24, "1.5 eV": 28, "2 eV": 28, "3 eV": 14, "5 eV": 2.7}, "plasmonic_quality_−ε1/ε2_at_633_nm": 0.14, "colour_CIELAB": {"L*": 85, "a*": 1, "b*": -3, "C*": 3}, "sunlight_absorbed_by_an_opaque_piece_percent": 33, "daylight_through_a_10_nm_film_percent": 16, "width_of_hyperbolic_range_eV": 0.0, "absorption_of_a_small_sphere_in_water_um2_per_um3": {"400 to 700 nm": 10, "700 to 1350 nm": 3.6}, "mean_interband_ε2_from_800_to_2500_nm": 31}, "ground_state": {"method": "r²SCAN", "program": "dft", "energy_above_hull_meV_per_atom": 28, "magnetic_order": "none"}, "notes_on_the_results": {"notes": ["The free electrons' plasma energy is 4.96 eV (5.8 across c and 2.4 along c). The plasmon is given for light polarised across c, where the crystal conducts best. With the transitions between bands, the lowest plasmon lies at 10.77 eV, where that polarisation's ε₁ rises through zero and ε₂, with the free electrons' part, is 0.21.", "Up to 8 eV, the mean ε₂ of the transitions between bands has a local peak of 30 at 1.7 eV. For light polarised across c, the ε₂ of the transitions between bands is already over 1 at 0.3 eV, the lowest energy that is looked at, so no onset is given. A clear window, in which it stays under 1 just above the plasmon, is looked for only where the plasmon lies under 5 eV.", "At 633 nm, by axis, ε is −14 + 26i across c and 17 + 31i along c. Depending on the polarisation, it reflects 69% across c and 56% along c, a contrast of 13 points.", "The absorption of a small sphere of it in water has no strong, clear peak between 0.5 and 5 eV, but rises to 140 μm² per μm³ by 5 eV. The sphere's plasmon needs ε₁ near −3.5 and a small ε₂.", "From 0.52 eV to 2.44 eV, ε₁ is negative for one polarisation and positive for another. But to count as hyperbolic it has to be larger in size than ε₂ in both, and no such range is 0.05 eV wide. Within that stretch it comes nearest at 0.90 eV, where ε is −40 + 40i across c and 17 + 17i along c."]}, "run_times": {"this_property": ["r²SCAN single point with independent-particle optics (8 atoms, 256 k-points, 125 bands, k·p interpolation between the k-points): 77 s on 4 vCPUs (AMD EPYC)."]}}